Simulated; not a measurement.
{"formula": "ErRhSn", "space_group": "P-62m", "property": "surface energy and work function", "of": {"face": "(1 0 -1 0)", "termination": "half a plane of ErRhSn, with Sn at 1.74 Å beneath it as cut"}, "method": {"name": "r²SCAN on a slab", "program": "our DFT code", "known_error": "In our r²SCAN tests, work functions were 0.2 eV too low on average and up to 0.7 (37 faces of 16 crystals), and five elements' mean surface energies within 21% of measurement; compounds' are untested."}, "notes": ["The surface stress is rough: in our test on one face of a metal, it went from 0.8 to 1.9 N/m with the mesh and the thickness.", "The cut leaves half of one plane on each side, and a face that ends in a whole plane can have very different values.", "The cut breaks 14.3 Er–Rh (2.96 to 3.05 Å), 14.3 Er–Sn (3.26 Å) and 10.7 Rh–Sn (2.73 to 2.81 Å) bonds per nm², for the two new faces together.", "The slab is bare and stoichiometric. A learned potential (PET-OMat) chose its cut and starting positions, from which r²SCAN relaxed it. A reconstruction may have been missed, and no other thickness was tried.", "The values leave out spin–orbit coupling.", "The remaining notes are on the crystal's structure and ground state.", "Er is calculated as trivalent, with its 4f electrons held in the core, so their moment and levels are left out. Its PAW file is pslibrary's, regenerated with an added f projector that was set by agreement with VASP.", "The ground state's values with spin–orbit coupling are our DFT code's without it, plus the changes that VASP finds in r²SCAN, since our DFT code can't add it with our PAW files that hold 4f electrons in the core."], "caution": "The crystal's structure or ground state is in some doubt; see the notes after the results.", "structure": {"cell": {"a": 7.556, "c": 3.713}, "sites": [["Er", "3f", 0.4034, 0, 0], ["Rh", "1a", 0, 0, 0], ["Rh", "2d", "1/3", "2/3", 0.5], ["Sn", "3g", 0.7347, 0, 0.5]], "relaxed_in": "r²SCAN", "starting_structure": "a measured one from the Crystallography Open Database", "slab": {"atoms": 36, "thickness_A": 13.1, "surface_cell": {"a": 3.71, "b": 15.11, "gamma": 90.0}}}, "values": {"surface_energy_J_per_m2": 1.44, "work_function_eV": 3.87, "tensile_surface_stress_averaged_over_directions_N_per_m": 1.0, "outer_atoms_move_out_from_slab_middle_A": {"Rh": -0.26, "Er": -0.38, "Sn": 0.07}}, "ground_state": {"method": "r²SCAN", "program": "our DFT code", "energy_above_hull_meV_per_atom": 0, "magnetic_order_without_4f_moments": "none"}, "notes_on_the_results": {"notes": ["Another cut of this face gives 1.45 J/m².", "The remaining notes are on the crystal's structure and ground state.", "Learned potentials relaxed some other structures of this formula and put them higher, and DFT didn't calculate them, so one may still be lower."]}, "run_times": {"this_property": ["The learned potential PET-OMat, first guess at the structure, which DFT may not use (9 atoms): 9 s on 4 vCPUs (AMD EPYC).", "The learned potential PET-OMat, screening and relaxations of candidate slabs, 3 runs (at most 112 atoms): from 43 s (1 face) to 5.2 min (10 faces) on 16 vCPUs (AMD EPYC), summing to 7.1 min.", "Our DFT code, r²SCAN relaxation in a fixed cell, 5 runs (cell with vacuum): from 43 s (18 atoms, 50 k-points, 5 steps) to 93 s (36 atoms, 30 k-points, 6 steps) on 16 vCPUs (AMD EPYC), summing to 5.4 min.", "Our DFT code, r²SCAN single point, 6 runs: from 34 s (18 atoms, 120 k-points, cell with vacuum) to 80 s (36 atoms, 60 k-points, cell with vacuum) on 16 vCPUs (AMD EPYC), summing to 5.7 min.", "Our DFT code, r²SCAN single point, 3 runs (9 atoms): from 1.7 min (1,200 k-points) to 1.9 min (1,350 k-points) on 4 vCPUs (AMD EPYC), summing to 5.4 min.", "Together these used 5.2 vCPU-hours.", "These runs were for 5 cuts of its faces together."]}}